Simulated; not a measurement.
{"material": "a (110) superlattice of rock-salt MgO and CaO, with 2 and 2 planes of cations in turn, stress-free", "wanted": "its permittivity, soft modes and gap, as a capacitor's dielectric", "series": ["a (110) superlattice of rock-salt MgO and another oxide, with 2 and 2 planes of cations in turn, stress-free: that oxide changes", "a (hkl) superlattice of rock-salt MgO and CaO, with 2 and 2 planes of cations in turn, stress-free: the layers' plane changes", "a (110) superlattice of rock-salt MgO and CaO, stress-free: the number of planes of each changes"], "method": "Plane-wave PAW DFT in VASP 6.6.1 (a patched build, r10), at 0 K and without spin, in a neutral periodic cell, Mg₄Ca₄O₈. It has a cutoff of 600 eV, mostly the GW potentials, a correction for Pulay stress, and 24 k-points, moved a quarter of a step off Γ. The learned potential PET-MAD searched for distortions from 34 shaken starts, and PBEsol relaxed its lowest minimum. Each functional relaxed the atoms and the lattice itself, and went on downhill wherever a vibration at Γ was unstable, alone or with a strain, whose stiffness was taken from the learned potential. So only distortions with this cell's period were tried. Force constants are by central differences: along all 45 directions in PBEsol, and along the soft and polar ones (6 in r²SCAN+rVV10 and 6 in the LDA) in the others, with PBEsol's between the rest. Optical permittivities and Born charges are by perturbation theory, which VASP doesn't have for meta-GGAs. So each permittivity that is labelled r²SCAN+rVV10 has that functional's structure and forces, but PBEsol's optical part and Born charges on that structure. For fields of 1 MV/cm, the atoms are relaxed at fixed strain under the field's forces on their zero-field Born charges, with the symmetry that the field leaves. Gaps are on a finer mesh through Γ. A hybrid's is for the r²SCAN+rVV10 structure, as PBEsol's gap there plus the hybrid's change from it on a coarse mesh. The dielectric-dependent hybrid is PBE0 with its share of exact exchange set to 1 over PBEsol's mean optical permittivity there.", "definitions": "Permittivities are relative and at fixed strain, for one domain with classical ions at 0 K, and have no part from moving walls, hopping defects or carriers. a, b and c are the conventional axes of the ideal rock-salt structure, as this cell deforms them. Where it shears them, values along a, b and c are along the three perpendicular directions that lie nearest to them. A mean is a third of the trace. A numerical range is for every force constant being 0.1 eV/Å² stiffer or softer, and a permittivity is given as over a value where a direction that carries a dipole is too flat to resolve. The permittivity between two fields is the change in electric displacement over the change in field, each applied to the relaxed cell. An axis's soft mode is the lowest transverse vibration that gives at least a tenth of the ions' permittivity along it, or else the one that gives most. Where several give about a tenth, a slight change in the forces can change which that is. A negative frequency is an imaginary one. A polar distortion is one that allows a polarisation which the ions on their ideal sites wouldn't, and may be only a dopant's off-centring. Shifts are from the nearest ideal sites, less the anions' mean shift. Their polarisation has no part from the electrons, and includes that of the atoms that move around a dopant or vacancy, which isn't ferroelectricity. Space groups hold within 0.012 Å, and coordinations are Hoppe's effective ones. A cell's framework is the bonds of the cations on Mg's sites, up to 1.3 times each one's mean length. The cell counts as its phase while it keeps most of the ideal framework's bonds, gains few others, and keeps roughly its shape, so it may be tilted, distorted, or rebuilt around a dopant.", "known_errors": ["Against measurements, where the first method is judged by marks that were set beforehand. In these checks alone, a cell with any polar distortion counts as having a 1/ε of 0, since none of the measured crystals is ferroelectric.", "1/ε of rock-salt oxides at room temperature, in r²SCAN+rVV10, PBEsol and the LDA: 4 values are off by a mean 20%, 32% and 29%, or with signs −18%, −32% and −27% (mark 20%). That passes.", "1/ε between undoped oxides or their axes, in r²SCAN+rVV10, PBEsol and the LDA: 20 changes are off by 23%, 24% and 26% of their mean size (mark 50%); the sign is right in 20, 20 and 20 of 20 (mark 80%). That passes. Scored again afterwards, with each polar cell's own permittivity: 20 changes are off by 24%, 26% and 26% of their mean size; the sign is right in 20, 19 and 20 of 20.", "The permittivity in a field has no check against measurements for such oxides.", "Undoped oxides' soft modes at room temperature, in r²SCAN+rVV10, PBEsol and the LDA: 11 values are off by a mean 17%, 27% and 15%, or with signs −14%, −27% and −9% (mark 15%). That misses.", "Undoped oxides' lattice constants at room temperature, in r²SCAN+rVV10, PBEsol and the LDA: 12 values are off by a mean 0.2%, 0.3% and 1.2%, or with signs −0.2%, −0.3% and −1.2% (mark 0.5%). That passes.", "Undoped oxides' optical permittivity, which for the first method is PBEsol's on its structure, in r²SCAN+rVV10, PBEsol and the LDA: 7 values are off by a mean 15%, 16% and 15%, or with signs 15%, 16% and 15% (mark 10%). That misses.", "Undoped oxides' gaps, mostly optical ones, in HSE06, the dielectric-dependent hybrid, r²SCAN+rVV10, PBEsol and the LDA: 18 values are off by a mean 8%, 6%, 29%, 42% and 40%, or with signs −2.6%, 3.0%, −29%, −42% and −40% (mark 10%); 11 changes are off by 38%, 20%, 38%, 48% and 43% of their mean size (mark 50%); the sign is right in 10, 11, 10, 9 and 10 of 11 (mark 80%). That passes.", "No superlattice has a check against measurements.", "Measured films of about Mg₁₃Be₃O₁₆ have a permittivity of 18 (Lee and others), nearly twice MgO's, which this method misses: r²SCAN+rVV10 gives about 9.6, against MgO's 9.5.", "A finer k-mesh moved a soft mode's force constant by up to 0.1 eV/Å² in rutile, anatase and SrTiO₃, which is about 3% of a permittivity of 100, and 30% of one of 1,000. Equivalent axes can differ by as much. Four cases were repeated whole on finer meshes, which moved their gaps by under 1%.", "In the first 63 repeats in Quantum ESPRESSO, with other potentials, PBEsol's 1/ε differed by a median 3%. Soft crystals differed more: KTaO₃'s permittivity was about 330 here and 2,500 there, and BaO's 109 and 75.", "The learned potential slightly favours polar forms. Of the first 135 cells that were searched again from another seed, two ended lower, by 1 and 4 meV per formula unit. "], "static_permittivity_normal_to_the_layers": {"r²SCAN+rVV10": 11.9, "PBEsol": 12.8, "LDA": 12.1}, "static_permittivity_along_a_b_c": {"r²SCAN+rVV10": [12.3, 12.3, 47.8], "PBEsol": [13.2, 13.2, 40.8], "LDA": [12.4, 12.4, 35.0]}, "mean_static_permittivity": {"r²SCAN+rVV10": 24.1, "PBEsol": 22.4, "LDA": 20.0}, "principal_static_permittivities": {"r²SCAN+rVV10": [11.9, 12.7, 47.8], "PBEsol": [12.8, 13.6, 40.8], "LDA": [12.1, 12.7, 35.0]}, "optical_permittivity_along_a_b_c": {"PBEsol on the r²SCAN+rVV10 structure": [3.62, 3.62, 3.69], "PBEsol": [3.62, 3.62, 3.69], "LDA": [3.6, 3.6, 3.67]}, "normal to the layers": {"static_permittivity's_numerical_range": {"r²SCAN+rVV10": [11.9, 12.0], "PBEsol": [12.7, 12.9], "LDA": [12.0, 12.2]}, "permittivity_between_fields_of_±1_MV_per_cm": {"r²SCAN+rVV10": 11.9, "PBEsol": 12.8, "LDA": 12.1}, "polarisation_gained_in_each_field_uC_per_cm2": {"r²SCAN+rVV10": [0.97, 0.97], "PBEsol": [1.05, 1.05], "LDA": [0.98, 0.98]}, "energy_stored_in_each_field_J_per_cm3": {"r²SCAN+rVV10": [0.48, 0.48], "PBEsol": [0.52, 0.52], "LDA": [0.49, 0.49]}}, "soft_mode_along_a_b_c_per_cm": {"r²SCAN+rVV10": [270, 270, 113], "PBEsol": [260, 260, 125], "LDA": [277, 277, 138]}, "its_share_of_the_ions'_permittivity": {"r²SCAN+rVV10": [0.34, 0.34, 0.94], "PBEsol": [0.34, 0.34, 0.92], "LDA": [0.32, 0.32, 0.91]}, "the_cell's_lowest_and_highest_optical_vibration_per_cm": {"PBEsol": [125, 532]}, "gap_eV": {"r²SCAN+rVV10": 5.05, "PBEsol": 4.31, "LDA": 4.34, "HSE06": 6.07, "dielectric-dependent hybrid": 7.04}, "dielectric-dependent_hybrid's_share_of_exact_exchange": 0.275, "space_group": {"r²SCAN+rVV10": "Pmmn", "PBEsol": "Pmmn", "LDA": "Pmmn"}, "a_b_c_A": {"r²SCAN+rVV10": [4.47, 4.47, 4.579], "PBEsol": [4.476, 4.476, 4.58], "LDA": [4.423, 4.423, 4.527]}, "angles_deg": {"r²SCAN+rVV10": [90.0, 90.0, 89.1], "PBEsol": [90.0, 90.0, 89.3], "LDA": [90.0, 90.0, 89.2]}, "volume_per_formula_unit_A3": {"r²SCAN+rVV10": 22.88, "PBEsol": 22.94, "LDA": 22.14}, "mean_polar_shift_of_Mg_along_a_b_c_A": {"r²SCAN+rVV10": [0.0, 0.0, 0.0], "PBEsol": [0.0, 0.0, 0.0], "LDA": [0.0, 0.0, 0.0]}, "what_explains_them_in_r²SCAN+rVV10": {"by_element": {"Mg": {"mean_bond_A": 2.169, "shortest_bond_A": 2.096, "coordination": 5.7, "largest_shift_A": 0.06, "mean_PBEsol_born_charge_along_a_b_c_e": [2.07, 2.07, 2.05]}, "Ca": {"mean_bond_A": 2.319, "shortest_bond_A": 2.291, "coordination": 5.9, "largest_shift_A": 0.06, "mean_PBEsol_born_charge_along_a_b_c_e": [2.31, 2.31, 2.41]}, "O": {"largest_shift_A": 0.15, "mean_PBEsol_born_charge_along_a_b_c_e": [-2.19, -2.19, -2.23]}}, "framework's_bonds": {"ideal": 48, "lost": 0, "new": 0}, "valence_edge": {"over_the_mean_potential_at_the_oxygen_cores_eV": 121.27, "elements'_shares": {"O": 0.99}}, "conduction_edge": {"over_the_mean_potential_at_the_oxygen_cores_eV": 126.32, "elements'_shares": {"Ca": 0.91, "O": 0.07}}}, "changes": {"from": "rock-salt MgO, stress-free", "1000 over the mean static permittivity": {"r²SCAN+rVV10": -64.3, "PBEsol": -54.5, "LDA": -56.2, "methods_agree_on_the_sign": "yes"}, "the gap, in eV": {"r²SCAN+rVV10": -0.7, "PBEsol": -0.34, "LDA": -0.7, "HSE06": -0.59, "dielectric-dependent hybrid": -1.07, "methods_agree_on_the_sign": "yes"}}, "r²SCAN+rVV10_structure": {"cell_A": [[0.0, 0.0, 4.579], [4.507, 4.507, 0.0], [-4.433, 4.433, 0.0]], "fractional_positions": {"Mg": "0.0000 0.0088 0.5000; 0.5000 0.2412 0.7500; 0.0000 0.0088 0.0000; 0.5000 0.2412 0.2500", "Ca": "0.0000 0.4904 0.0000; 0.0000 0.4904 0.5000; 0.5000 0.7596 0.7500; 0.5000 0.7596 0.2500", "O": "0.5000 0.0229 0.5000; 0.0000 0.2271 0.7500; 0.5000 0.4776 0.0000; 0.0000 0.2271 0.2500; 0.5000 0.0229 0.0000; 0.0000 0.7724 0.2500; 0.0000 0.7724 0.7500; 0.5000 0.4776 0.5000"}}, "run_times": ["a search with the learned potential PET-MAD, 3 runs (16 atoms): 26 to 34 s each on 16 vCPUs (AMD EPYC).", "PBEsol relaxation in VASP, 6 runs (16 atoms): 27 to 160 s each on 16 vCPUs (AMD EPYC, Intel Xeon).", "PBEsol forces on displaced atoms in VASP, 3 runs (16 atoms): 86 to 416 s each on 16 vCPUs (AMD EPYC).", "r²SCAN+rVV10 relaxation in VASP, 3 runs (16 atoms): 439 to 951 s each on 16 vCPUs (AMD EPYC).", "PBEsol permittivity and Born charges by perturbation theory in VASP, 4 runs (16 atoms): 111 to 528 s each on 16 vCPUs (AMD EPYC, Intel Xeon).", "r²SCAN+rVV10 forces on displaced atoms in VASP, 4 runs (16 atoms): 383 to 694 s each on 16 vCPUs (AMD EPYC).", "r²SCAN+rVV10 relaxation under constant forces in VASP (16 atoms): 425 s on 16 vCPUs (AMD EPYC).", "r²SCAN+rVV10 levels on a fine mesh in VASP (16 atoms): 344 s on 16 vCPUs (AMD EPYC).", "PBEsol relaxation under constant forces in VASP (16 atoms): 120 s on 16 vCPUs (AMD EPYC).", "PBEsol levels on a fine mesh in VASP, 4 runs (16 atoms): 38 to 185 s each on 16 vCPUs (AMD EPYC, Intel Xeon).", "LDA relaxation in VASP, 3 runs (16 atoms): 36 to 207 s each on 16 vCPUs (AMD EPYC, Intel Xeon).", "LDA forces on displaced atoms in VASP, 3 runs (16 atoms): 42 to 258 s each on 16 vCPUs (AMD EPYC).", "LDA permittivity and Born charges by perturbation theory in VASP (16 atoms): 231 s on 16 vCPUs (AMD EPYC).", "LDA relaxation under constant forces in VASP (16 atoms): 116 s on 16 vCPUs (AMD EPYC).", "LDA levels on a fine mesh in VASP (16 atoms): 162 s on 16 vCPUs (AMD EPYC).", "HSE06 single point in VASP, 3 runs (16 atoms): 140 to 238 s each on 32 vCPUs (AMD EPYC, Intel Xeon).", "dielectric-dependent hybrid single point in VASP (16 atoms): 152 s on 32 vCPUs (AMD EPYC)."]}